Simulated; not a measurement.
{"material": "I-4 Ti₃Ge(100) on P6₃/m Nb₃Se₄(10-10)", "family": "joints between two conductors", "design": {"substrate": "Nb3Se4", "film": "Ti3Ge", "fit": 1}, "method": "One abrupt interface between two stoichiometric slabs in vacuum, at 0 K, with the film strained to the substrate. Indices are on the axes of each space group's standard setting. Each crystal was relaxed beforehand in r²SCAN+rVV10 in VASP. The learned potential PET-MAD ranked its faces and endings, and with D3 chose the arrangement, and but for magnetic metals and some other magnets set the film's thinning and inner displacements and each slab's far face, which DFT holds as they are. r²SCAN+rVV10 in our DFT code (PAW, 480 eV, dipole correction) relaxed up to 6 Å on each side of the interface, and the same atoms of each slab alone, for up to three pairs of endings. The values are those of the pair with the highest work of separation less the cost of its two cuts, which is the potential's less what the bare slabs gain in DFT.", "check_against_measurements": {"summary": "The works were compared with published values for 30 pairs. The 6 pairs of solid elements, whose values rest on estimated surface energies, were 0.27 J/m² off (root mean square), but the 24 of a metal on a carbide, nitride or boride, mostly measured as liquid drops and then raised by 28% (the median by which the solid metals' calculated surface energies exceed their liquids' measured surface tensions), were 1.3 J/m² too high on average, and their differences hardly beat predicting none (1.15 against 1.26 J/m²). The work functions of 41 faces, nearly all of elements, were 0.31 eV off, and 0.11 eV too low on average. Works between other compounds, and the distance, are unchecked. About a fifth of the library was added after this comparison: most of its magnets, ordered alloys and semimetals, every crystal of over 24 atoms, and those with Pr, Nd or a noble gas.", "properties": {"work of separation": {"bar": "missed, with an error in a change of 1.18 J/m², against a bar of 0.45 and 1.44 for predicting no change", "least_change_taken_as_resolved": "1.45 J/m²"}, "contact potential": {"bar": "missed, with an error in a change of 0.41 eV, against a bar of 0.30 and 0.82 for predicting no change", "least_change_taken_as_resolved": "0.45 eV"}}}, "warnings": ["Nothing tests how far the two crystals would react in time, or whether this interface could be grown. Other faces, endings or oxygen contents can give very different values."], "substrate": {"formula": "Nb3Se4", "space_group": "P6_3/m", "lattice_lengths_A": [10.063, 10.063, 3.47], "face": "(10-10)", "cells_in_the_ending": 1, "outer_planes_before_relaxing": "Nb, Se at 0.4 Å, Se at 1.5 Å, Nb at 1.9 Å", "on_the_relaxed_bare_face": "each element's outermost atom lies at a depth of 0.0 Å for Nb and 0.1 Å for Se", "bare_work_function_eV": 3.64}, "film": {"formula": "Ti3Ge", "space_group": "I-4", "lattice_lengths_A": [10.184, 10.184, 5.129], "face": "(100)", "cells_in_the_ending": 1, "outer_planes_before_relaxing": "TiGe, Ti₂ at 0.7 Å, Ti at 1.2 Å, TiGe at 1.7 Å", "on_the_relaxed_bare_face": "each element's outermost atom lies at a depth of 0.0 Å for Ge and 0.1 Å for Ti", "note": "The lattice lengths are the unstrained crystal's, and the bare levels the strained film's.", "bare_work_function_eV": 3.92}, "fit": "2 cells of Ti₃Ge(100) on 3 of Nb₃Se₄(10-10), with [010] along [1-210], in 104.7 Å² and 180 atoms; the film is strained by +1.5% and −1.2% in the plane and +0.2% along its normal", "values": {"work_of_separation_J_per_m2": 2.35, "shortest_distance_across_A": 2.41, "contact_potential_eV": 0.28}, "standard_errors": {}, "definitions": {"work_of_separation_J_per_m2": "The energy to part the interface into two relaxed slabs, with the film still strained.", "shortest_distance_across_A": "The shortest distance between an atom of the substrate and one of the film.", "contact_potential_eV": "The film's work function less the substrate's, on the bare faces that join."}, "search": ["the learned potential PET-MAD, with D3's dispersion, relaxed 96 placings of 6 pairs of endings, and has a work of separation of 2.63 J/m² for this one", "Nb₃Se₄ ends, before relaxing and in one cell of its face, in Nb, Se at 0.4 Å, Se at 1.5 Å, Nb at 1.9 Å", "Ti₃Ge ends, before relaxing and in one cell of its face, in TiGe, Ti₂ at 0.7 Å, Ti at 1.2 Å, TiGe at 1.7 Å"], "other_endings": ["in the same DFT with Ti₃Ge ending in Ti, TiGe at 0.5 Å, Ti at 0.7 Å, TiGe at 1.5 Å, which ranks 0.09 J/m² behind: contact potential −0.07 eV and work of separation 2.37 J/m², with a bare work function of 3.56 eV for Ti₃Ge and Ti–Se nearest across (its joined cell's furthest atom, of Ti, moved 0.52 Å)", "in the same DFT with Ti₃Ge ending in Ti₂, TiGe at 0.8 Å, TiGe at 1.4 Å, Ti₂ at 2.1 Å, which ranks 0.34 J/m² behind: contact potential −0.17 eV and work of separation 2.12 J/m², with a bare work function of 3.47 eV for Ti₃Ge and Ti–Se nearest across (its joined cell's furthest atom, of Ti, moved 0.62 Å)"], "bonding": "shortest distance across 2.41 Å (Ti–Se, the film's atom first); contacts within 1.17 times their covalent radii and 0.7 Å of both atoms' shortest: Ti–Se 10.5 per nm² at 2.41–2.99 Å, Ti–Nb 7.6 per nm² at 2.54–3.32 Å, Ge–Nb 2.9 per nm² at 2.70–3.23 Å", "structure": {"cell_A": [[0.0, 10.063, 0.0], [-10.409, 0.0, 0.0], [0.0, 0.0, 44.8]], "symbols": "Se Se Se Nb Nb Nb Nb Se Se Se Nb Se Se Nb Se Se Se Nb Nb Nb Nb Se Se Se Nb Se Se Nb Se Se Se Nb Nb Nb Nb Se Se Se Nb Se Se Nb Se Se Se Nb Nb Nb Nb Se Se Se Nb Se Se Nb Se Se Se Nb Nb Nb Nb Se Se Se Nb Se Se Nb Se Se Se Nb Nb Nb Nb Se Se Se Nb Se Se Nb Ti Ge Ti Ti Ti Ti Ge Ti Ti Ge Ti Ti Ti Ti Ge Ti Ti Ge Ti Ti Ti Ti Ge Ti Ti Ge Ti Ti Ti Ti Ge Ti Ti Ge Ti Ti Ti Ti Ge Ti Ti Ge Ti Ti Ti Ti Ge Ti Ti Ge Ti Ti Ti Ti Ge Ti Ti Ge Ti Ti Ti Ti Ge Ti Ti Ge Ti Ti Ti Ti Ge Ti Ti Ge Ti Ti Ti Ti Ge Ti Ti Ge Ti Ti Ti Ti Ge Ti Ti Ge Ti Ti Ti Ti Ge Ti", "substrate_atoms": 84, "positions_from_the_learned_potential_A": [[-6.07, 1.86, 6.8], [-4.33, 4.97, 7.12], [-4.33, 8.7, 7.32], [-6.07, 6.86, 7.87], [-4.34, 1.25, 8.59], [-6.07, 3.58, 8.73], [-4.34, 7.92, 9.84], [-6.07, 6.02, 10.26], [-6.07, 9.98, 10.17], [-4.34, 2.94, 10.54], [-4.34, 0.67, 12.14], [-4.34, 8.15, 12.55], [-6.07, 1.92, 13.59], [-6.07, 9.4, 14.0], [-6.07, 7.04, 15.51], [-4.34, 0.0, 15.98], [-4.34, 3.93, 16.03], [-6.07, 2.05, 16.39], [-4.34, 6.41, 17.32], [-6.07, 8.66, 17.54], [-4.36, 2.97, 18.45], [-6.09, 1.09, 18.82], [-6.09, 5.01, 18.9], [-4.3, 8.06, 19.32], [-4.23, 5.69, 20.74], [-4.46, 3.04, 21.19], [-6.09, 7.06, 21.82], [-5.88, 4.62, 22.78], [-2.6, 1.86, 6.8], [-0.86, 4.97, 7.12], [-0.86, 8.7, 7.32], [-2.6, 6.86, 7.87], [-0.87, 1.25, 8.59], [-2.6, 3.58, 8.73], [-0.87, 7.92, 9.84], [-2.6, 6.02, 10.26], [-2.6, 9.98, 10.17], [-0.87, 2.94, 10.54], [-0.87, 0.67, 12.14], [-0.87, 8.15, 12.55], [-2.6, 1.92, 13.59], [-2.6, 9.4, 14.0], [-2.6, 7.04, 15.51], [-0.87, 0.0, 15.98], [-0.87, 3.93, 16.03], [-2.6, 2.05, 16.39], [-0.87, 6.41, 17.32], [-2.58, 8.68, 17.52], [-0.85, 2.95, 18.44], [-2.6, 1.1, 18.83], [-2.55, 5.0, 18.86], [-0.87, 8.06, 19.35], [-0.85, 5.81, 20.86], [-0.85, 3.12, 21.23], [-2.75, 7.02, 22.47], [-2.71, 4.36, 22.57], [-9.54, 1.86, 6.8], [-7.8, 4.97, 7.12], [-7.8, 8.7, 7.32], [-9.54, 6.86, 7.87], [-7.81, 1.25, 8.59], [-9.54, 3.58, 8.73], [-7.81, 7.92, 9.84], [-9.54, 6.02, 10.26], [-9.54, 9.98, 10.17], [-7.81, 2.94, 10.54], [-7.81, 0.67, 12.14], [-7.81, 8.15, 12.55], [-9.54, 1.92, 13.59], [-9.54, 9.4, 14.0], [-9.54, 7.04, 15.51], [-7.81, 0.0, 15.98], [-7.81, 3.93, 16.03], [-9.54, 2.05, 16.39], [-7.81, 6.41, 17.32], [-9.56, 8.67, 17.52], [-7.81, 2.97, 18.46], [-9.53, 1.09, 18.84], [-9.57, 5.0, 18.88], [-7.85, 8.06, 19.32], [-7.93, 5.66, 20.8], [-7.82, 3.17, 21.64], [-9.33, 7.11, 22.36], [-9.73, 4.5, 22.82], [-2.02, 9.67, 37.88], [-4.69, 0.08, 38.0], [-2.99, 3.96, 37.19], [-0.75, 2.14, 36.95], [-4.57, 7.81, 36.78], [-0.68, 5.24, 36.32], [-1.95, 7.55, 36.46], [-3.27, 1.21, 36.08], [-5.93, 9.86, 35.41], [-4.45, 3.42, 35.23], [-3.38, 5.9, 35.07], [-1.88, 3.31, 34.65], [-3.53, 8.85, 34.36], [-5.76, 6.99, 34.14], [-2.18, 0.89, 33.58], [-4.75, 1.54, 33.48], [-4.75, 4.51, 32.9], [-2.17, 5.14, 32.82], [-5.74, 9.14, 32.34], [-3.56, 7.22, 32.11], [-1.95, 2.73, 31.73], [-3.37, 0.16, 31.34], [-4.52, 2.66, 31.08], [-5.92, 6.19, 31.0], [-3.32, 4.89, 30.32], [-1.92, 8.42, 30.23], [-0.76, 0.85, 29.98], [-4.55, 8.34, 29.59], [-0.96, 3.87, 29.21], [-3.14, 1.93, 28.98], [-4.78, 5.93, 28.46], [-2.14, 6.59, 28.41], [-2.14, 9.53, 27.84], [-4.77, 0.13, 27.75], [-3.19, 4.11, 27.22], [-0.96, 2.19, 27.09], [-4.48, 7.8, 26.65], [-0.71, 5.16, 26.24], [-1.85, 7.68, 26.08], [-3.34, 1.2, 25.89], [-5.86, 9.97, 25.28], [-4.51, 3.49, 24.92], [-3.33, 5.88, 24.92], [-1.84, 3.19, 24.66], [-3.25, 8.9, 24.26], [-5.59, 7.34, 24.16], [-2.12, 0.95, 23.35], [-4.63, 1.56, 23.25], [-7.22, 9.67, 37.88], [-9.89, 0.08, 38.0], [-8.19, 3.96, 37.19], [-5.95, 2.14, 36.95], [-9.77, 7.81, 36.78], [-5.88, 5.24, 36.32], [-7.15, 7.55, 36.46], [-8.48, 1.21, 36.08], [-0.73, 9.86, 35.41], [-9.65, 3.42, 35.23], [-8.58, 5.9, 35.07], [-7.08, 3.31, 34.65], [-8.73, 8.85, 34.36], [-0.55, 6.99, 34.14], [-7.38, 0.89, 33.58], [-9.96, 1.54, 33.48], [-9.95, 4.51, 32.9], [-7.37, 5.14, 32.82], [-0.54, 9.14, 32.34], [-8.76, 7.22, 32.11], [-7.15, 2.73, 31.73], [-8.57, 0.16, 31.34], [-9.73, 2.66, 31.08], [-0.72, 6.19, 31.0], [-8.52, 4.89, 30.32], [-7.12, 8.42, 30.23], [-5.96, 0.85, 29.98], [-9.75, 8.34, 29.59], [-6.17, 3.87, 29.21], [-8.34, 1.93, 28.98], [-9.98, 5.95, 28.5], [-7.34, 6.59, 28.39], [-7.35, 9.53, 27.89], [-9.97, 0.1, 27.73], [-8.34, 4.11, 27.26], [-6.15, 2.2, 27.0], [-9.72, 7.77, 26.62], [-5.99, 5.2, 26.13], [-7.13, 7.72, 26.06], [-8.48, 1.04, 25.82], [-0.68, 10.01, 25.22], [-9.69, 3.25, 25.17], [-8.43, 5.84, 24.84], [-7.2, 3.02, 24.43], [-8.68, 8.79, 24.21], [-0.72, 6.84, 23.99], [-7.25, 0.58, 23.28], [-9.73, 1.59, 23.09]], "relaxed_positions_A": [[-6.07, 1.86, 6.8], [-4.33, 4.97, 7.12], [-4.33, 8.7, 7.32], [-6.07, 6.86, 7.87], [-4.34, 1.25, 8.59], [-6.07, 3.58, 8.73], [-4.34, 7.92, 9.84], [-6.07, 6.02, 10.26], [-6.07, 9.98, 10.17], [-4.34, 2.94, 10.54], [-4.34, 0.67, 12.14], [-4.34, 8.15, 12.55], [-6.07, 1.92, 13.59], [-6.07, 9.4, 14.0], [-6.07, 7.04, 15.51], [-4.34, 0.0, 15.98], [-4.34, 3.93, 16.03], [-6.07, 2.05, 16.39], [-4.34, 6.41, 17.32], [-6.08, 8.66, 17.55], [-4.34, 2.97, 18.45], [-6.08, 1.1, 18.84], [-6.09, 5.0, 18.9], [-4.3, 8.07, 19.34], [-4.29, 5.69, 20.78], [-4.44, 3.05, 21.22], [-6.13, 7.08, 21.86], [-5.89, 4.62, 22.79], [-2.6, 1.86, 6.8], [-0.86, 4.97, 7.12], [-0.86, 8.7, 7.32], [-2.6, 6.86, 7.87], [-0.87, 1.25, 8.59], [-2.6, 3.58, 8.73], [-0.87, 7.92, 9.84], [-2.6, 6.02, 10.26], [-2.6, 9.98, 10.17], [-0.87, 2.94, 10.54], [-0.87, 0.67, 12.14], [-0.87, 8.15, 12.55], [-2.6, 1.92, 13.59], [-2.6, 9.4, 14.0], [-2.6, 7.04, 15.51], [-0.87, 0.0, 15.98], [-0.87, 3.93, 16.03], [-2.6, 2.05, 16.39], [-0.87, 6.41, 17.32], [-2.59, 8.67, 17.54], [-0.87, 2.96, 18.44], [-2.6, 1.1, 18.84], [-2.56, 5.02, 18.89], [-0.87, 8.06, 19.37], [-0.81, 5.81, 20.88], [-0.82, 3.09, 21.28], [-2.75, 7.06, 22.53], [-2.66, 4.37, 22.54], [-9.54, 1.86, 6.8], [-7.8, 4.97, 7.12], [-7.8, 8.7, 7.32], [-9.54, 6.86, 7.87], [-7.81, 1.25, 8.59], [-9.54, 3.58, 8.73], [-7.81, 7.92, 9.84], [-9.54, 6.02, 10.26], [-9.54, 9.98, 10.17], [-7.81, 2.94, 10.54], [-7.81, 0.67, 12.14], [-7.81, 8.15, 12.55], [-9.54, 1.92, 13.59], [-9.54, 9.4, 14.0], [-9.54, 7.04, 15.51], [-7.81, 0.0, 15.98], [-7.81, 3.93, 16.03], [-9.54, 2.05, 16.39], [-7.81, 6.41, 17.32], [-9.55, 8.68, 17.53], [-7.81, 2.97, 18.46], [-9.53, 1.1, 18.85], [-9.57, 5.01, 18.88], [-7.85, 8.06, 19.33], [-7.92, 5.66, 20.8], [-7.79, 3.16, 21.66], [-9.34, 7.13, 22.35], [-9.69, 4.5, 22.81], [-2.02, 9.69, 37.93], [-4.69, 0.1, 38.05], [-2.99, 3.98, 37.24], [-0.76, 2.16, 37.0], [-4.57, 7.82, 36.82], [-0.69, 5.25, 36.36], [-1.95, 7.57, 36.5], [-3.28, 1.22, 36.12], [-5.94, 9.87, 35.45], [-4.46, 3.43, 35.27], [-3.38, 5.91, 35.11], [-1.88, 3.32, 34.7], [-3.54, 8.87, 34.41], [-5.77, 7.0, 34.18], [-2.18, 0.9, 33.62], [-4.76, 1.56, 33.52], [-4.75, 4.52, 32.94], [-2.18, 5.16, 32.86], [-5.75, 9.16, 32.39], [-3.56, 7.23, 32.16], [-1.95, 2.75, 31.77], [-3.37, 0.18, 31.39], [-4.53, 2.67, 31.13], [-5.93, 6.21, 31.05], [-3.33, 4.9, 30.36], [-1.93, 8.44, 30.28], [-0.76, 0.86, 30.02], [-4.55, 8.36, 29.64], [-0.97, 3.88, 29.25], [-3.14, 1.95, 29.02], [-4.79, 5.95, 28.51], [-2.16, 6.59, 28.45], [-2.15, 9.53, 27.87], [-4.77, 0.12, 27.8], [-3.18, 4.13, 27.26], [-0.98, 2.2, 27.13], [-4.46, 7.78, 26.68], [-0.71, 5.14, 26.3], [-1.84, 7.69, 26.11], [-3.31, 1.2, 25.94], [-5.85, 9.97, 25.34], [-4.56, 3.44, 24.98], [-3.29, 5.82, 24.95], [-1.87, 3.27, 24.68], [-3.23, 8.98, 24.28], [-5.51, 7.37, 24.18], [-2.06, 1.0, 23.33], [-4.59, 1.51, 23.31], [-7.23, 9.69, 37.93], [-9.9, 0.1, 38.05], [-8.2, 3.98, 37.24], [-5.96, 2.16, 37.0], [-9.78, 7.82, 36.82], [-5.89, 5.25, 36.36], [-7.16, 7.57, 36.5], [-8.48, 1.22, 36.12], [-0.73, 9.87, 35.45], [-9.66, 3.43, 35.27], [-8.59, 5.91, 35.11], [-7.09, 3.32, 34.7], [-8.74, 8.87, 34.41], [-0.56, 7.0, 34.18], [-7.39, 0.9, 33.62], [-9.97, 1.56, 33.52], [-9.96, 4.52, 32.94], [-7.38, 5.16, 32.86], [-0.54, 9.16, 32.39], [-8.77, 7.23, 32.16], [-7.16, 2.75, 31.77], [-8.58, 0.18, 31.39], [-9.73, 2.67, 31.13], [-0.72, 6.21, 31.05], [-8.53, 4.9, 30.36], [-7.13, 8.44, 30.28], [-5.97, 0.86, 30.02], [-9.76, 8.36, 29.64], [-6.18, 3.88, 29.25], [-8.35, 1.95, 29.02], [-9.98, 5.98, 28.53], [-7.35, 6.59, 28.43], [-7.35, 9.54, 27.91], [-9.98, 0.1, 27.77], [-8.35, 4.14, 27.27], [-6.18, 2.2, 27.06], [-9.69, 7.77, 26.63], [-5.98, 5.22, 26.16], [-7.1, 7.72, 26.07], [-8.48, 1.03, 25.87], [-0.68, 10.06, 25.26], [-9.72, 3.22, 25.19], [-8.43, 5.82, 24.88], [-7.21, 3.07, 24.5], [-8.67, 8.82, 24.22], [-0.68, 6.81, 24.03], [-7.22, 0.61, 23.35], [-9.69, 1.57, 23.11]], "largest_force_eV_per_A": 0.066}, "run_times": ["structure search with the learned potential PET-MAD and D3 (180 atoms): 417 s on 16 vCPUs (Intel Xeon).", "r²SCAN+rVV10 relaxation of a slab in our DFT code, 7 runs (84 to 180 atoms): 65 to 1,462 s each on 16 vCPUs (AMD EPYC, Intel Xeon).", "r²SCAN+rVV10 single point of a slab in our DFT code, 3 runs (180 atoms): 314 to 502 s each on 60 vCPUs (AMD EPYC, Intel Xeon).", "r²SCAN+rVV10 single point of a slab in our DFT code, 4 runs (84 to 96 atoms): 153 to 222 s each on 16 vCPUs (AMD EPYC)."]}